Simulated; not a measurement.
{"formula": "Ca4MgSn3", "space_group": "I4/mcm", "property": "optical response and colour of a metal", "method": {"name": "r²SCAN", "program": "dft", "known_error": "In our tests on 21 metals, its reflectance near 633 nm missed the measured one by 4 percentage points in the median, but by 19 to 28 in copper, TiN and AuAl₂, and in an earlier test by 38 in VN."}, "notes": ["The spectrum is that of independent particles, without local fields or spin–orbit coupling. The free electrons' damping isn't calculated, but taken as 0.1 eV. The transitions between bands are smeared by 0.1 eV, and their lifetimes, which would smooth peaks and dips, are left out.", "A reflectance is a flat surface's at normal incidence, and the colour is that of its mirror reflection in daylight. They and ε are means over polarisations. The film is free-standing and has that mean ε, and the sunlight is AM1.5G. The sphere is far smaller than the wavelength, and a value for a range is a mean over photon energy. The dip is the lowest clear local minimum from 390 to 750 nm, and its place is only rough.", "The lowest plasmon is taken as the first energy at which ε₁ rises through zero with an ε₂ under 2, or under 5 if that zero is sharp. The strongest peak of energy loss can lie far higher. Over 8 eV ε₁ often grazes zero, so the plasmon can be many eV wide, and another zero could have counted. Its energy hasn't been tested against measurement."], "values": {"unscreened_plasma_energy_of_free_electrons_eV": 2.59, "least_unscreened_plasma_energy_over_polarisations_eV": 1.93, "polarisation_of_plasmon_and_onset": "along c", "lowest_plasmon_eV": 12.09, "interband_onset_eV": null, "reflectance_percent": {"450 nm": 48, "550 nm": 51, "633 nm": 46, "650 nm": 46}, "permittivity_at_633_nm": {"ε1": 12, "ε2": 18}, "dip_in_reflectance": {"wavelength_nm": 440, "reflectance_percent": 47}, "interband_ε2": {"0.5 eV": 25, "0.75 eV": 9.3, "1 eV": 2.9, "1.25 eV": 3.7, "1.5 eV": 11, "2 eV": 18, "3 eV": 15, "5 eV": 5.9}, "colour_CIELAB": {"L*": 76, "a*": -3, "b*": 1, "C*": 4}, "sunlight_absorbed_by_an_opaque_piece_percent": 54, "daylight_through_a_10_nm_film_percent": 23, "width_of_hyperbolic_range_eV": 0.07, "absorption_of_a_small_sphere_in_water_um2_per_um3": {"400 to 700 nm": 14, "700 to 1350 nm": 5.8}, "mean_interband_ε2_from_800_to_2500_nm": 8.2}, "structure": {"cell": {"a": 12.296, "c": 6.042}, "sites": [["Ca", "16k", 0.0832, 0.2176, 0], ["Mg", "4b", 0, 0.5, 0.25], ["Sn", "4a", 0, 0, 0.25], ["Sn", "8h", 0.1512, 0.6512, 0]], "relaxed_in": "r²SCAN", "starting_structure": "a calculated one from the Materials Project"}, "ground_state": {"method": "r²SCAN", "program": "dft", "energy_above_hull_meV_per_atom": 13, "magnetic_order": "none"}, "notes_on_the_results": {"notes": ["The free electrons' plasma energy is 2.59 eV (1.9 across c and 3.6 along c). The plasmon is given for light polarised along c, where the crystal conducts best. That polarisation's ε₁ first rises through zero at 1.16 eV, but with an ε₂ of 4.9 that is too damped to count as a plasmon. With such a loss a zero counts only if its width is under a fifth of its energy, and this one's width is 0.27 eV, which depends on the assumed damping. The lowest zero that is sharp, or has little loss, is the plasmon at 12.09 eV.", "Up to 8 eV, the mean ε₂ of the transitions between bands has a local peak of 21 at 2.2 eV. For light polarised along c, the ε₂ of the transitions between bands is already over 1 at 0.3 eV, the lowest energy that is looked at, so no onset is given. A clear window, in which it stays under 1 just above the plasmon, is looked for only where the plasmon lies under 5 eV.", "Between 0.5 and 5 eV, a small sphere of it in water absorbs with its most prominent peak at 1.07 eV, where its cross-section for each volume is 10 μm² per μm³ and ε is −3.6 + 4.4i for the polarisation that absorbs most. By 5 eV that cross-section has risen further, to 92. The sphere's plasmon needs ε₁ near −3.5 and a small ε₂.", "From 0.98 eV to 1.05 eV the crystal is hyperbolic: ε₁ is negative for one polarisation and positive for another, and in both larger in size than ε₂. The loss matters least at 1.01 eV, where ε is 5.0 + 3.1i across c and −6.8 + 4.3i along c. Its lower end is set by the positive ε₁, and just beyond it ε is 3.4 + 3.5i across c. Its upper end is set by the negative ε₁, and just beyond it ε is −4.1 + 4.4i along c."]}, "run_times": {"this_property": ["r²SCAN single point with independent-particle optics (16 atoms, 160 k-points, 80-point k-mesh for the optics, 257 bands, k·p interpolation between the k-points): 3.8 min on 4 vCPUs (Intel Xeon 6975P-C)."]}}